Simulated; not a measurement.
{"formula": "La2O3", "space_group": "P-3m1", "property": "point defect", "of": {"defect": "Zr on La's site"}, "method": {"name": "r²SCAN supercell at one k-point, searched from several starting structures in PBEsol, corrected for its size, and set against HSE06's band edges, with the energies of the states that are stable or nearly so from a larger supercell of 120 atoms", "program": "VASP 6.6.1, with our DFT code for the band edges and the permittivity, and pydefect 0.10.1 for the correction", "known_error": "Twenty donors' levels were 0.15 eV from measured ones on average, but the seven deeper than 0.1 eV were 0.4 off and the worst 1.4; formation energies were 0.5 eV off for Schottky and Frenkel pairs, nearly all in halides, and a like calculation of neutral oxygen vacancies was 0.8 eV off; those tests had no larger supercell."}, "notes": ["Charges from +1 to −1 were calculated, in a supercell of 60 atoms whose images lie 10.0 Å apart. There, at one mean-value k-point, away from Γ, VASP relaxed ten defect structures with PBEsol, and then, with r²SCAN, the best at each charge that the defect held. A relaxation stops, often at its first step in the second functional, once it is predicted to gain under 4 meV more in the first or 8 meV in the second, and that gain is counted. One that runs out of steps may have up to 50 meV left. The size correction (after Kumagai and Oba) uses a static permittivity of 26 to 27 by axis.", "Places off the site weren't searched at a charge of +1, and so small an ion may lie lower at one. Only the nearest neighbours are listed, so longer bonds may be left out. HSE06 often makes so wide a gap too narrow, by a few tenths of an eV or, in the widest, by over 2 eV, so levels may lie further from one edge or both than is given, and one just inside the true gap may be missed. The edges' error also passes into the formation energies of charged states, and of those with a shallow or localised carrier.", "The remaining notes are on the crystal's structure and ground state.", "The gap in r²SCAN is typically 20 to 30% too narrow, by our tests."], "caution": "Some of these results are doubtful; see the notes after them.", "structure": {"cell": {"a": 3.935, "c": 6.126}, "sites": [["La", "2d", "1/3", "2/3", 0.2461], ["O", "1a", 0, 0, 0], ["O", "2d", "1/3", "2/3", 0.6461]], "relaxed_in": "r²SCAN", "starting_structure": "a calculated one from the Materials Project"}, "values": {"host_band_gap_eV": 5.29, "stable_charges": [1, -1], "further_charges_may_be_stable": true, "transition_levels": [{"charges": "+1/-1", "above_valence_band_eV": 4.71, "below_conduction_band_eV": 0.58}], "formation_energy_with_fermi_level_at_valence_band_top_eV": {"+1": -3.14, "-1": 6.28}, "formation_energy_with_fermi_level_in_mid_gap_eV": -0.5, "growth_for_these_energies": {"favours_the_defect": "most", "chemical_potentials_from_elements_at_0_K_eV": {"Zr": -0.09, "La": -0.5}, "in_equilibrium_with": ["solid Zr₃O from the Materials Project", "solid La₂Zr₂O₇ from the Materials Project"]}}, "ground_state": {"method": "r²SCAN", "program": "our DFT code", "energy_above_hull_meV_per_atom": 0, "magnetic_order": "none"}, "notes_on_the_results": {"notes": ["Aligned by the mean electrostatic potential, HSE06's valence-band top lies 0.69 eV below r²SCAN's, and its conduction-band bottom 0.36 eV above r²SCAN's, whose gap is 4.24 eV with the supercell's settings. Unless it is said below, a deep level stays put while those edges move, so its depth changes by that edge's shift.", "With r²SCAN, VASP also relaxed the states that are stable or nearly so in a larger supercell, of 120 atoms whose images lie 13.6 Å apart, and corrected them likewise. That changed their energies by −0.07 eV at +1 and −0.02 eV at −1. The results include those changes, while the structures and any other state's energy are the first cell's. Counting from the valence-band top, the first cell alone gave (+1/−1) unsettled at 4.68 eV.", "The level (+1/−1) is where those two charges cross, but the charge 0 may be stable between them, since not every starting structure settled in the search for a distortion that traps its electron. The charge of −1 may not be stable at all, since the state at a charge of 0 may lie lower.", "At a charge of +1, it has 6 O at 2.05 to 2.21 Å, where La had 7 O at 2.37 to 2.73 Å (of which 1 O is now 3.18 Å away). At a charge of −1, it has 5 O at 2.06 to 2.29 Å, where La had 7 O at 2.37 to 2.73 Å (of which 2 O are now 3.38 Å away), and lies 0.5 Å off the site.", "Where Zr has a partly filled d or f shell, its levels are less sure, since r²SCAN misplaces such a shell. Much of the conduction-band bottom lies on La, whose 4f levels r²SCAN misplaces, so the defect's levels are less sure than usual. Not every starting structure settled in the search for a distortion that traps an electron at a charge of +1, so a lower state at a charge of 0 may have been missed.", "These further numbers aren't settled. A state at a charge of 0 isn't counted, since a carrier might trap itself more deeply. If it is counted, then by r²SCAN's own states, at +1, 0 and −1, the metastable (+1/0) lies 0.53 eV below the conduction-band bottom. At a charge of 0 the search for a trapped electron found one that is bound by 0.68 eV, but its atoms hadn't come to rest. The distortion that traps the electron costs 1.08 eV, so that its light would peak at 3.53 eV.", "O₂ is taken as no richer than at 1000 K and 1 bar, and all else is at 0 K. With the Fermi level less than 3.14 eV above the valence-band top its energy is below zero, so it would form until it had pushed the Fermi level back."]}, "run_times": {"this_property": ["Our DFT code, r²SCAN single point (5 atoms, 144 k-points): 5 s on 4 vCPUs (AMD EPYC).", "Our DFT code, HSE06 single point with band energies (5 atoms, 75 k-points, bands at 7 k-points): 27 s on 16 vCPUs (AMD EPYC).", "Our DFT code, r²SCAN single point with band energies (5 atoms, 288 k-points, bands at 4 k-points): 5 s on 4 vCPUs (AMD EPYC).", "Our DFT code, r²SCAN DFPT Γ-point phonons, permittivity and Born charges with their ground state (5 atoms, 144 k-points, further k-points of its own for the field's response): 17 s on 4 vCPUs (AMD EPYC).", "pydefect, finite-size charge corrections, 20 runs: 2 to 3 s each on 4 vCPUs, summing to 46 s.", "Its runs, timed or not, include those on the perfect crystal, and any on an element, but not those behind its hull of competing phases."]}}